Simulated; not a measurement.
{"formula": "La4Sb2AsTe", "space_group": "P2/m", "property": "optical response and colour of a metal", "method": {"name": "r²SCAN+rVV10", "program": "dft", "known_error": "In our tests on 21 metals, its reflectance near 633 nm missed the measured one by 4 percentage points in the median, but by 19 to 28 in copper, TiN and AuAl₂, and in an earlier test by 38 in VN."}, "notes": ["The spectrum is that of independent particles, without local fields or spin–orbit coupling. The free electrons' damping isn't calculated, but taken as 0.1 eV. The transitions between bands are smeared by 0.1 eV, and their lifetimes, which would smooth peaks and dips, are left out.", "A reflectance is a flat surface's at normal incidence, and the colour is that of its mirror reflection in daylight. They and ε are means over polarisations. The film is free-standing and has that mean ε, and the sunlight is AM1.5G. The sphere is far smaller than the wavelength, and a value for a range is a mean over photon energy.", "r²SCAN+rVV10 misplaces the f levels of La, so the transitions from or to them are unreliable.", "The lowest plasmon is taken as the first energy at which ε₁ rises through zero with an ε₂ under 2, or under 5 if that zero is sharp. The strongest peak of energy loss can lie far higher."], "values": {"unscreened_plasma_energy_of_free_electrons_eV": 3.11, "least_unscreened_plasma_energy_over_polarisations_eV": 3.05, "polarisation_of_plasmon_and_onset": "none, as they are those of the mean ε", "lowest_plasmon_eV": 0.9, "interband_onset_eV": null, "width_of_clear_window_above_plasmon_eV": 0.26, "reflectance_percent": {"450 nm": 34, "550 nm": 34, "633 nm": 33, "650 nm": 33}, "permittivity_at_633_nm": {"ε1": 9.4, "ε2": 7.7}, "interband_ε2": {"0.5 eV": 2.5, "0.75 eV": 0.57, "1 eV": 0.41, "1.25 eV": 1.7, "1.5 eV": 4.8, "2 eV": 7.6, "3 eV": 9.5, "5 eV": 8.5}, "colour_CIELAB": {"L*": 65, "a*": -1, "b*": -1, "C*": 2}, "sunlight_absorbed_by_an_opaque_piece_percent": 65, "daylight_through_a_10_nm_film_percent": 43, "width_of_hyperbolic_range_eV": 0.0, "absorption_of_a_small_sphere_in_water_um2_per_um3": {"400 to 700 nm": 11, "700 to 1350 nm": 3.5}, "mean_interband_ε2_from_800_to_2500_nm": 1.6}, "structure": {"cell": {"a": 7.848, "b": 4.538, "c": 7.886, "beta": 109.4}, "sites": [["La", "2m", 0.2581, 0, 0.7626], ["La", "2n", 0.2508, 0.5, 0.2394], ["Sb", "1a", 0, 0, 0], ["Sb", "1f", 0, 0.5, 0.5], ["As", "1e", 0.5, 0.5, 0], ["Te", "1g", 0.5, 0, 0.5]], "relaxed_in": "r²SCAN+rVV10", "starting_structure": "a calculated one from the Alexandria database"}, "ground_state": {"method": "r²SCAN+rVV10", "program": "dft", "energy_above_hull_meV_per_atom": 24, "magnetic_order": "none"}, "notes_on_the_results": {"notes": ["The free electrons' plasma energy is 3.11 eV (3.2 at 48° from a, 3.1 along b and 3.0 at 28° from c). With the transitions between bands, the lowest plasmon lies at 0.90 eV, where the mean ε₁ rises through zero and ε₂, with the free electrons' part, is 1.7.", "Up to 8 eV, the mean ε₂ of the transitions between bands has local peaks of 10 at 3.6 eV and 9.5 at 5.3 eV. It is already over 1 at 0.3 eV, the lowest energy that is looked at, so no onset is given. But it falls under 1 higher up. Counting only energies below 5 eV, it stays there longest from 0.64 eV, and that stretch ends at 1.16 eV. It stays under 1 from the plasmon up to 1.16 eV, which is a clear window of 0.26 eV.", "Between 0.5 and 5 eV, a small sphere of it in water absorbs with its most prominent peak at 0.81 eV, where its cross-section for each volume is 38 μm² per μm³ and ε is −3.2 + 2.1i for the polarisation that absorbs most. The sphere's plasmon needs ε₁ near −3.5 and a small ε₂.", "From 5.45 eV to 5.66 eV, ε₁ is negative for one polarisation and positive for another. But to count as hyperbolic it has to be larger in size than ε₂ in both, and no such range is 0.05 eV wide. Within that stretch it comes nearest at 5.55 eV, where ε is −0.64 + 9.4i nearly perpendicular to the ab plane and 0.66 + 9.2i along b."]}, "run_times": {"this_property": ["r²SCAN+rVV10 single point with independent-particle optics (8 atoms, 240 k-points, 120-point k-mesh for the optics, 173 bands, k·p interpolation between the k-points): 60 s on 16 vCPUs (AMD EPYC)."]}}